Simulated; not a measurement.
{"formula": "Ti6AlGe", "space_group": "P-6m2", "property": "Bader charges", "method": {"name": "r²SCAN, with Bader's analysis of the density", "program": "our DFT code", "known_error": "In our tests on over 100 crystals, our DFT code's and VASP's mean charges of an element differed by 0.01 e in the median, and by about 0.3 e at most, in perchlorates, where our DFT code's match a calculation with all the electrons."}, "notes": ["Sites are numbered by element in the order of the structure's list, and are given only where an element's atoms differ by 0.05 e or more.", "A Bader charge is not an oxidation state: in a salt it's usually smaller, and in an alloy it also counts how the atoms share the space.", "Our own script averages the atoms' charges, and gives any maximum of the density on a bond between two like atoms of a non-metal or metalloid to those atoms.", "Electrons between the atoms, as in an electride, count as an atom's unless the density has a maximum there."], "values": {"mean_charges_e": {"Ti": 0.54, "Al": -1.35, "Ge": -1.87}, "charges_of_unlike_sites_e": {"Ti1": 0.59, "Ti2": 0.49}, "mean_basin_volumes_Å3": {"Ti": 14.1, "Al": 21.6, "Ge": 23.8}}, "structure": {"cell": {"a": 5.707, "c": 4.605}, "sites": [["Ti", "3j", 0.4954, 0.5046, 0], ["Ti", "3k", 0.8365, 0.1635, 0.5], ["Al", "1a", 0, 0, 0], ["Ge", "1d", "1/3", "2/3", 0.5]], "relaxed_in": "r²SCAN", "starting_structure": "a calculated one from the Alexandria database"}, "ground_state": {"method": "r²SCAN", "program": "our DFT code", "energy_above_hull_meV_per_atom": 34, "magnetic_order": "none"}, "run_times": {"this_property": ["Our DFT code, r²SCAN single point with Bader charges (8 atoms, 891 k-points): 30 s on 4 vCPUs (AMD EPYC)."]}}